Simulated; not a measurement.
{"fragment": "Rh(CH2CHCHCH2)Cp", "formula": "RhC9H11", "covered_by": "CO*, 13 in the cell, or 7.3 a nm²", "abbreviations": {"Cp": "cyclopentadienyl, C5H5"}, "face": "Rh(211)", "about": "Part of a network of reactions for the thermal atomic layer deposition of Rh on itself. The slab was cut from the crystal at rev-vdW-DF2's lattice (a = 3.811 Å), and is 8.4 Å thick, with its lowest 50% of atoms held. It has (111) terraces three atoms wide, between (100) steps. In rev-vdW-DF2's tests of this slab with Cl, CO and an adatom, a finer k-mesh than the energies' moved an energy of adsorption by up to 0.02 eV (1.3%), a wider cell (where the site was the same) by 0.006 eV (0.4%), and more held layers by 0.03 eV (1.7%), where the percentages are of those energies' mean size. The clean slab has no moment in rev-vdW-DF2, but r²SCAN+rVV10 has a magnetic state that is 2 meV an atom lower, which isn't used.", "method": "Plane-wave PAW DFT in our DFT code. rev-vdW-DF2 made the structures and vibrations, from starts that learned potentials proposed, and r²SCAN+rVV10, optB88-vdW and RPBE are single points on those structures. optB88-vdW is close kin to rev-vdW-DF2, so their agreement shows little. RPBE has no dispersion, so it binds large fragments too weakly, to the slab and to each other. A star marks what is adsorbed. Energies are electronic, with no zero-point energy unless they say so. PET-MAD ran with D3 dispersion. The slab is Rh120, with its lowest 60 atoms held, in a cell of 1.78 nm² by 30 Å, with a dipole correction. Its k-mesh is 2×2 shifted for structures and 2×2 shifted for energies, which are extrapolated from a Gaussian smearing of 0.2 eV. Each energy had a search for lower electronic states. rev-vdW-DF2's also tested for a magnet, and the other methods have spin only where it found one. In a bond or a structure the slab's atoms are marked (s) and the layer's (l), and z is from the slab's highest atom under the layer alone. Atoms count as bonded within 1.22 times the sum of their covalent radii plus 0.1 Å, and hollows of different stacking aren't told apart. Wavenumbers are with the slab held still, so by the reduced mass the stretch of a bond to one of its atoms is too low, by up to about half where that atom is much the lighter. The layer is held still too, so the stretch of a heavy atom's bond to one of its light atoms can be several times too low. The layer's copies are spectators, and whatever the equation names is added to them. Every structure has that same count, which stay whole on the slab but are arranged anew, and its energy is taken against the layer alone, as its own search arranged it, which needn't be the lowest way. What is added can squeeze the spectators into the rest of a small cell, which can cost more than on a wide face at this coverage. Only a metal atom that is added, bare or in a complex, may bond to spectators, and not if one of its ligands is their like. Any other bond to one counts as another species, and so as another step. Whether such a layer would form, or last at a process's temperature, isn't tested here.", "the_layer_alone_in_rev-vdW-DF2": {"copies_by_their_bonds": {"C to 2 Rh": 9, "C to 3 Rh": 4}}, "known_errors": ["Against 9 binding energies of H, O and small molecules on Ru, Rh and Ir, derived from measurements, the mean absolute error was 0.33 eV (29% of the mean size) in rev-vdW-DF2, 0.49 (43%) in r²SCAN+rVV10, 0.33 (29%) in optB88-vdW and 0.29 (25%) in RPBE. In rev-vdW-DF2, all of them were too strong. RPBE's error is mostly that of NH₃ and two alkanes, which it binds too weakly or not at all. In rev-vdW-DF2, 7 differences between them of over 0.2 eV (0.61 on average) were 25% off, and 100% had the right sign. So rev-vdW-DF2 missed our pass mark (0.2 eV and 25%, with differences under 50% off and 85% right in sign). Trends between faces are barely tested. No measured case had a halogen, a precursor or a large ligand, or was on Mo or a compound.", "In all 26 whole reactions that were checked against tabulated enthalpies (of metal halides, carbonyls and RuO₄), all four methods put the way from the gaseous precursor to the film too far uphill, by a mean 1.6 to 1.9 eV a molecule (47% to 57% of the mean size). Their spread doesn't show this error, and how it's shared among the steps is unknown.", "That check is of clean faces. Among spectators only two values were checked, water's binding among O on Ru and CO's barrier to burning among O on Rh (with 0.44 of a layer, against the measured 0.5), and the mean absolute error was 0.18 eV (20% of the mean size) in rev-vdW-DF2, 0.33 (37%) in r²SCAN+rVV10, 0.18 (21%) in optB88-vdW and 0.27 (30%) in RPBE. These are too few for a pass.", "A lower arrangement may exist. A fragment that is no step's reactant has seldom had such a start.", "Of 161 random states and tops on covered faces, a search twice as long from another seed found one lower by over 0.1 eV for 29 (18%), by 1.12 eV at most, and only a higher one for 25. It found one for 1 of the 2 that had none.", "In 14 random cases with no spin in the narrower cells, VASP's r²SCAN+rVV10 gave the saddles' heights over their two ends within 0.008 eV of this program's on average (1.0% of their mean size), and 0.04 eV at worst."], "search": "The learned potential PET-MAD relaxed 56 starts, and then 64 changes to the lowest. The starts brought the free molecule down onto the layer or into a hole in it, or took its poses from the clean face, so a lower form may lie behind a barrier. Another learned potential relaxed the lowest again. DFT relaxed 5 of the proposed structures.", "reaction": "Rh(CH2CHCHCH2)Cp(g) → Rh(CH2CHCHCH2)(Cp)*", "its_energy_eV": {"covered": {"rev-vdW-DF2": -3.11, "r²SCAN+rVV10": -3.62, "optB88-vdW": -3.19, "RPBE": 0.02, "range": "3.64 eV, 146% of their mean size (0.51 eV without RPBE)", "signs": "too near zero to tell"}, "clean": {"rev-vdW-DF2": -3.84, "r²SCAN+rVV10": -4.38, "optB88-vdW": -3.79, "RPBE": -1.25}}, "rise_from_the_clean_face_eV": {"rev-vdW-DF2": 0.73, "r²SCAN+rVV10": 0.76, "optB88-vdW": 0.6, "RPBE": 1.28, "range": "0.68 eV, 81% of their mean size (0.16 eV without RPBE)", "signs": "agree"}, "entrance": "PET-MAD pressed the molecule through the layer onto the slab and lifted it off in several ways, and DFT relaxed only the highest point of the lowest one or two, with the height of its centre held and springs that keep its bonds from stretching far, which can raise it. A point whose layer then moved by over 0.8 Å is passed over, so the easiest way in may be lower. It lay 4.6 Å from the slab, and at -0.72 eV against the free molecule in rev-vdW-DF2. So no clear barrier over the gas was seen, but the potential may hide one further in. The layer moved by up to 0.5 Å in that relaxation, so a point further in may lie higher.", "in_rev-vdW-DF2": {"bonded": "Rh to 3 Rh; C to 1 Rh (×3)", "bonded_on_the_clean_face": "Rh to 5 Rh; C to 2 Rh; C to 1 Rh (×4)", "bonds_to_the_slab_Å": {"Rh1–Rh(s)": [2.6, 2.61, 2.74], "C2–Rh(s)": [2.15], "C5–Rh(s)": [2.19], "C7–Rh(s)": [2.13]}, "own_bonds_Å": {"C2–C5": 1.42, "C5–C7": 1.46, "Rh1–C9": 2.28, "C7–C9": 1.45, "Rh1–C12": 2.23, "Rh1–C14": 2.22, "C12–C14": 1.43, "Rh1–C16": 2.2, "C14–C16": 1.43, "Rh1–C18": 2.21, "C16–C18": 1.43, "Rh1–C20": 2.22, "C12–C20": 1.43, "C18–C20": 1.44}, "bader_charge_e": 0.58, "bader_charges_e": {"Rh1": 0.34, "C2": -0.11, "C5": -0.07, "C7": -0.07, "C9": -0.13, "C12": -0.04, "C14": -0.06, "C16": -0.05, "C18": -0.06, "C20": -0.06}, "work_function_eV": {"the_layer_alone": 6.81, "with_it": 5.81}, "wavenumbers_cm-1": "51 69 73 88 95 103 119 129 170 270 314 325 336 345 354 414 512 535 540 542 716 737 800 801 814 841 847 855 863 899 909 921 924 970 981 992 1026 1029 1038 1077 1108 1176 1214 1234 1331 1336 1341 1370 1394 1402 1414 1457 3000 3009 3020 3038 3090 3109 3139 3139 3150 3165 3169", "to_the_nearest_spectators_Å": ["H17–O(l) 2.47", "H17–C(l) 2.63", "H8–O(l) 2.64"], "structure_Å": "Rh1 0.00 0.00 1.59; C2 2.44 -3.47 2.03; H3 2.83 -4.43 2.39; H4 1.44 -3.21 2.37; C5 3.37 -2.48 1.62; H6 4.42 -2.77 1.53; C7 3.10 -1.04 1.56; H8 3.98 -0.43 1.30; C9 2.10 -0.40 2.38; H10 2.36 0.62 2.68; H11 1.76 -1.03 3.21; C12 -1.23 1.24 2.98; H13 -1.15 2.32 3.05; C14 -2.09 0.52 2.10; H15 -2.79 0.96 1.38; C16 -1.88 -0.88 2.30; H17 -2.38 -1.69 1.77; C18 -0.89 -1.04 3.32; H19 -0.53 -1.99 3.70; C20 -0.48 0.28 3.73; H21 0.27 0.52 4.47; Rh(s) -0.69 0.13 -0.91; Rh(s) 1.12 1.89 -0.06; Rh(s) 1.81 -0.78 -0.12; Rh(s) 2.40 -3.37 -0.12; O(l) -1.22 -3.85 1.46; C(l) -4.43 -3.31 1.48; O(l) 4.12 2.20 1.43"}, "notes": ["Rh(CH2CHCHCH2)(Cp)* is bound differently on the clean face (Rh to 5 Rh; C to 2 Rh; C to 1 Rh (×4)), so the two faces' values are of unlike states."], "run_times": ["a search for a fragment's layers with the learned potential PET-MAD (192 atoms): 8,826 s on 16 vCPUs (AMD EPYC).", "anneals by molecular dynamics, and relaxations with a learned potential, and not DFT (146 atoms): 90 s on one shared H100.", "relaxations with a learned potential, and not DFT, 2 runs (146 to 167 atoms): 2 to 3 s each on one shared H100.", "rev-vdW-DF2 relaxation of a slab in our DFT code, 9 runs (146 to 167 atoms): 480 to 1,630 s each on 16 vCPUs (AMD EPYC, Intel Xeon).", "rev-vdW-DF2 single point on a slab in our DFT code, with a search for lower electronic states, 9 runs (146 to 167 atoms): 87 to 2,485 s each on 16 vCPUs (AMD EPYC).", "a search for a fragment's poses with the learned potential PET-MAD (141 atoms): 1,648 s on 16 vCPUs (AMD EPYC).", "a search for a fragment's poses among spectators with the learned potential PET-MAD (167 atoms): 2,190 s on 16 vCPUs (AMD EPYC).", "r²SCAN+rVV10 single point on a slab in our DFT code, with a search for lower electronic states, 4 runs (146 to 167 atoms): 292 to 1,150 s each on 16 vCPUs (AMD EPYC, Intel Xeon).", "optB88-vdW single point on a slab in our DFT code, with a search for lower electronic states, 4 runs (146 to 167 atoms): 104 to 1,928 s each on 16 vCPUs (AMD EPYC).", "RPBE single point on a slab in our DFT code, with a search for lower electronic states, 4 runs (146 to 167 atoms): 108 to 1,078 s each on 16 vCPUs (AMD EPYC, Intel Xeon).", "rev-vdW-DF2 force constants of an adsorbate by finite differences in our DFT code, 4 runs (167 atoms): 1,568 to 5,889 s each on 16 vCPUs (AMD EPYC, Intel Xeon).", "a run of our DFT code that needed more memory (167 atoms): 914 s on 16 vCPUs (Intel Xeon).", "rev-vdW-DF2 relaxation with a molecule's height held in our DFT code, with the learned potential PET-MAD choosing the steps (167 atoms): 758 s on 32 vCPUs (AMD EPYC).", "rev-vdW-DF2 relaxation with a molecule's height held in our DFT code, with the learned potential PET-MAD choosing the steps (167 atoms): 992 s on 16 vCPUs (Intel Xeon)."]}